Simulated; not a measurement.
{"material": "amorphous SiO₂/largely crystalline HfO₂ with an oxide layer of 75% Te and 25% Dy", "family": "dipole layers between amorphous silica and largely crystalline hafnia", "design": {"dopant": "Te", "codopant": "Dy", "share": 25}, "added_cations_1e14_per_cm2": {"Dy": 1.81, "Te": 5.44}, "method": "Learned potentials made this structure. NEP89 quenched the two films, and PET-MAD relaxed them, and then, with every mass set to 25 u, melted the middle of the stack at 5000 K, held it at 3200 K for 4.5 ps, cooled it to 1400 K in 9 ps and then to 100 K, and relaxed it. r²SCAN in our DFT code at 500 eV (PAW, Γ point, dipole correction) then relaxed it for up to 12 steps, towards 0.12 eV/Å. Atoms tagged 0 stayed where the potentials put them, and those tagged 2 moved as one body. The undoped stacks' and crystalline oxides' values were calculated beforehand in our DFT code, with the same PAW files. A threshold shift is the vacuum step of a blank, which is the same stack with a layer of HfO₂, less this stack's. The learned potential is poor for open 4f shells, so it melted Y in place of Dy, and only the DFT relaxation tells the two apart. There Dy is trivalent, with its 4f electrons held in the core, so their levels are left out of the gap.", "check_against_measurements": "This method missed its check: for six elements, differences between mean shifts were 0.32 V off, where 0.25 was allowed and predicting no change gives 0.44. That supports a large change's direction, and not its size. The other quantities are unchecked. Measured with Dy alone, in other stacks: about −0.25 V from a 1 nm cap, of which an unknown share reached the interface (Van Elshocht et al., Journal of Vacuum Science and Technology B 27, 209, 2009). No measured shift was compared for Te.", "limits": "There is no silicon channel, gate metal or fixed charge, and the layer was put at the interface by hand. The potentials have no explicit long-range electrostatics. PET-MAD's energies favour large dipoles more than r²SCAN's do, so it probably exaggerates differences between layers. The slab's free faces can set its gap. The melt's height is fixed by an assumed volume for each oxide, which the added thickness mostly repeats.", "note": "This is one small glass. Its step scatters from glass to glass by 0.6 to 1.2 V, depending on the layer, so only the mean of many is a prediction. A state's shares are as our DFT code divides it among the atoms, and another division would give other shares.", "caution": "Some of these results are doubtful; see the notes after them.", "zero_of_the_shifts": "The blank only adds HfO₂ to HfO₂, which should shift nothing, yet its vacuum step lies 0.26 ± 0.05 V from that of the stack with no layer, for an unknown cause. So the zero of these shifts is unsure by about that much, and those from the blank were mostly more negative than the measured ones.", "threshold_shift_of_all_cells_V": {"mean": -0.775, "standard_error": 0.076, "cells": 127, "mean_from_the_stack_with_no_layer": -0.503}, "r2SCAN": {"vacuum_step_hafnia_less_silica_eV": -0.203, "slab_gap_eV": 3.089, "highest_filled_state_shares": {"O": 0.95, "Si": 0.0, "Hf": 0.04, "Te": 0.0, "Dy": 0.0}, "lowest_empty_state_shares": {"O": 0.44, "Si": 0.01, "Hf": 0.02, "Te": 0.53, "Dy": 0.01}, "threshold_shift_V": -1.074, "largest_force_left_eV_per_angstrom": 0.079, "dopants": {"Dy": {"effective_coordination_number": 6.71, "oxygen_bond_angstrom": 2.323, "share_of_its_oxygens_on_Si": 0.25, "share_of_its_oxygens_on_Hf": 0.5}, "Te": {"effective_coordination_number": 3.2, "oxygen_bond_angstrom": 1.923, "share_of_its_oxygens_on_Si": 0.44, "share_of_its_oxygens_on_Hf": 0.22}}, "Si_O_Si_bridges": 42, "oxygens_on_one_Si": 12, "O_O_bonds": 0}, "structure_from_the_learned_potentials": {"cell_angstrom": [10.5, 10.5, 30.0], "elements": "O O O O O O Si O Si Si Si O O O O O Si Si Si O O O O O O Si Si Si O O O Si O O O O Si O O O O Si O O O O Si Si O O Si Si O O Si O O O O O Si Si Si Si O O O Si O O O Si O O Hf O O Hf Hf Hf O O O Hf O O O O Hf O O O Hf O O Hf O O O O Hf O Hf O O Hf O O O O O O Hf Hf Hf O Hf Hf O O O Hf Hf O Hf O O O Hf O Hf O O O O O O O O Hf Hf O O Hf Te O Dy O Te O O Te O Te O O O Te O O O O Te O O O Dy", "tags": "01000110010010111010110110011101111010000110111101110000110000011010101022221112112112212212212122211122122221112211111112221112121121212122221111111111111111111111111", "positions_angstrom": [[2.609, 7.785, 8.281], [6.753, 5.136, 11.467], [5.663, 5.964, 8.498], [4.306, 8.141, 6.332], [8.296, 1.01, 6.169], [8.337, 6.094, 14.88], [8.582, 1.582, 11.597], [8.242, 5.737, 7.493], [5.286, 4.387, 8.432], [9.898, 4.156, 11.894], [10.488, 8.053, 6.446], [6.395, 3.799, 7.422], [3.878, 6.533, 10.358], [2.153, 3.563, 5.712], [5.335, 3.661, 9.86], [1.106, 9.738, 9.621], [9.378, 7.498, 17.396], [8.825, 5.439, 6.006], [1.26, 8.18, 9.109], [3.838, 4.085, 7.77], [4.795, 0.535, 10.495], [10.391, 6.204, 17.321], [0.274, 1.742, 6.002], [7.332, 2.379, 10.885], [3.749, 0.853, 12.871], [6.728, 1.001, 6.499], [0.624, 3.317, 6.247], [4.403, 10.264, 11.901], [7.879, 6.79, 9.739], [9.767, 0.972, 10.694], [6.477, 1.127, 8.127], [5.828, 0.127, 9.284], [0.718, 4.368, 12.785], [7.026, 9.813, 10.099], [5.367, 3.153, 12.444], [6.797, 8.0, 7.517], [0.956, 3.53, 9.373], [1.538, 8.068, 5.929], [9.853, 0.628, 8.197], [2.889, 5.972, 6.257], [6.051, 10.086, 6.076], [2.379, 6.017, 10.672], [1.336, 1.939, 9.514], [4.785, 4.361, 5.353], [0.608, 6.516, 14.367], [2.054, 4.572, 9.992], [0.873, 4.872, 14.335], [0.306, 0.663, 9.499], [9.567, 6.902, 5.708], [10.154, 3.843, 10.321], [7.208, 9.463, 11.688], [7.836, 6.355, 11.276], [9.976, 4.324, 5.677], [4.895, 9.647, 8.397], [7.15, 6.618, 8.31], [6.222, 2.207, 5.516], [3.467, 8.89, 11.888], [1.212, 7.113, 10.334], [7.487, 4.775, 5.243], [0.604, 3.731, 7.801], [3.409, 4.463, 6.236], [5.507, 8.925, 7.079], [6.265, 3.812, 5.802], [6.241, 3.58, 11.181], [5.797, 9.599, 12.461], [0.049, 7.833, 8.098], [9.161, 2.819, 12.506], [2.859, 7.511, 6.697], [9.154, 5.643, 11.932], [9.984, 9.557, 6.098], [8.106, 0.179, 12.339], [9.77, 0.587, 6.59], [8.88, 3.63, 22.742], [1.887, 8.88, 22.749], [7.13, 10.294, 23.228], [3.63, 1.234, 24.757], [0.17, 4.75, 21.064], [3.643, 0.787, 19.518], [1.826, 3.365, 20.612], [5.382, 2.381, 24.33], [4.244, 6.945, 14.351], [3.634, 2.748, 16.592], [3.636, 8.926, 24.708], [0.322, 0.744, 19.211], [3.718, 7.525, 20.937], [1.883, 6.159, 22.94], [7.133, 6.485, 24.752], [3.6, 10.039, 21.112], [7.132, 5.044, 23.226], [1.883, 3.631, 22.745], [8.894, 10.45, 19.347], [5.385, 3.628, 22.744], [3.631, 10.293, 23.231], [9.832, 8.129, 18.798], [8.882, 8.878, 22.746], [6.892, 5.933, 19.072], [0.133, 6.485, 24.754], [5.38, 0.907, 22.942], [7.132, 1.236, 24.752], [0.259, 10.061, 21.041], [0.278, 6.14, 19.489], [5.195, 4.708, 19.221], [8.881, 2.382, 24.328], [3.633, 3.676, 24.702], [1.894, 4.752, 19.113], [1.884, 7.63, 24.332], [1.882, 0.908, 22.941], [0.131, 1.236, 24.755], [3.634, 6.483, 24.753], [7.05, 2.205, 20.992], [0.137, 7.489, 21.005], [3.543, 4.777, 21.117], [0.132, 10.295, 23.23], [3.632, 5.044, 23.226], [8.973, 8.826, 20.62], [7.128, 9.974, 21.103], [5.352, 3.361, 20.676], [3.627, 6.075, 19.498], [7.064, 4.803, 20.984], [2.01, 2.024, 19.005], [7.871, 6.988, 17.514], [5.383, 7.631, 24.328], [1.882, 2.381, 24.33], [0.131, 8.926, 24.706], [5.494, 8.595, 20.561], [5.355, 10.064, 19.204], [8.111, 2.63, 18.795], [8.882, 0.905, 22.94], [1.922, 8.649, 20.647], [5.38, 8.879, 22.743], [7.079, 0.873, 19.427], [7.362, 7.551, 20.357], [5.383, 6.156, 22.938], [7.166, 0.619, 17.252], [7.13, 8.927, 24.702], [3.612, 5.568, 17.094], [7.132, 3.678, 24.704], [10.187, 1.148, 17.268], [0.129, 3.678, 24.701], [0.132, 5.046, 23.227], [8.883, 7.631, 24.331], [8.883, 6.158, 22.94], [3.617, 2.23, 20.94], [8.728, 3.502, 20.504], [2.338, 4.054, 16.768], [2.4, 4.619, 14.871], [5.931, 2.738, 16.84], [5.556, 1.642, 14.858], [8.678, 0.939, 16.154], [6.638, 4.809, 17.188], [5.286, 4.338, 14.999], [9.455, 7.444, 14.33], [8.09, 2.701, 15.897], [4.273, 2.497, 13.878], [7.658, 7.874, 11.975], [9.602, 8.41, 16.025], [2.604, 6.119, 12.345], [4.271, 7.117, 12.309], [10.442, 4.08, 15.342], [5.285, 2.043, 18.946], [10.471, 2.293, 20.474], [1.993, 10.02, 19.086], [5.174, 6.005, 15.824], [8.913, 5.107, 19.146], [1.97, 7.252, 19.144], [5.266, 7.22, 18.962], [8.818, 4.645, 16.73]]}, "structure_after_r2SCAN": {"cell_angstrom": [10.5, 10.5, 30.0], "elements": "O O O O O O Si O Si Si Si O O O O O Si Si Si O O O O O O Si Si Si O O O Si O O O O Si O O O O Si O O O O Si Si O O Si Si O O Si O O O O O Si Si Si Si O O O Si O O O Si O O Hf O O Hf Hf Hf O O O Hf O O O O Hf O O O Hf O O Hf O O O O Hf O Hf O O Hf O O O O O O Hf Hf Hf O Hf Hf O O O Hf Hf O Hf O O O Hf O Hf O O O O O O O O Hf Hf O O Hf Te O Dy O Te O O Te O Te O O O Te O O O O Te O O O Dy", "tags": "01000110010010111010110110011101111010000110111101110000110000011010101022221112112112212212212122211122122221112211111112221112121121212122221111111111111111111111111", "positions_angstrom": [[2.609, 7.785, 8.281], [6.757, 5.153, 11.429], [5.663, 5.964, 8.498], [4.306, 8.141, 6.332], [8.296, 1.01, 6.169], [8.296, 6.467, 14.844], [8.614, 1.612, 11.576], [8.242, 5.737, 7.493], [5.286, 4.387, 8.432], [9.902, 4.198, 11.901], [10.488, 8.053, 6.446], [6.395, 3.799, 7.422], [3.884, 6.593, 10.34], [2.153, 3.563, 5.712], [5.337, 3.653, 9.856], [1.119, 9.743, 9.599], [9.271, 7.918, 17.337], [8.825, 5.439, 6.006], [1.263, 8.178, 9.113], [3.838, 4.085, 7.77], [4.798, 0.564, 10.5], [10.276, 6.621, 17.289], [0.274, 1.742, 6.002], [7.387, 2.414, 10.826], [3.781, 0.94, 12.895], [6.728, 1.001, 6.499], [0.624, 3.317, 6.247], [4.413, 10.319, 11.93], [7.876, 6.816, 9.729], [9.803, 0.976, 10.697], [6.477, 1.127, 8.127], [5.817, 0.135, 9.287], [0.68, 4.456, 12.831], [7.016, 9.826, 10.093], [5.486, 3.122, 12.46], [6.797, 8.0, 7.517], [0.978, 3.543, 9.377], [1.538, 8.068, 5.929], [9.853, 0.628, 8.197], [2.889, 5.972, 6.257], [6.051, 10.086, 6.076], [2.416, 6.036, 10.661], [1.355, 1.947, 9.495], [4.785, 4.361, 5.353], [0.556, 6.759, 14.253], [2.083, 4.585, 9.976], [0.787, 5.109, 14.332], [0.325, 0.671, 9.489], [9.567, 6.902, 5.708], [10.191, 3.854, 10.337], [7.208, 9.5, 11.684], [7.828, 6.382, 11.269], [9.976, 4.324, 5.677], [4.895, 9.647, 8.397], [7.15, 6.618, 8.31], [6.222, 2.207, 5.516], [3.47, 8.962, 11.917], [1.217, 7.114, 10.33], [7.487, 4.775, 5.243], [0.604, 3.731, 7.801], [3.409, 4.463, 6.236], [5.507, 8.925, 7.079], [6.265, 3.812, 5.802], [6.28, 3.596, 11.157], [5.814, 9.664, 12.477], [0.049, 7.833, 8.098], [9.183, 2.84, 12.5], [2.859, 7.511, 6.697], [9.143, 5.668, 11.899], [9.984, 9.557, 6.098], [8.114, 0.22, 12.318], [9.77, 0.587, 6.59], [8.746, 4.096, 22.701], [1.753, 9.348, 22.708], [6.996, 10.761, 23.186], [3.496, 1.702, 24.715], [0.039, 5.219, 21.02], [3.507, 1.263, 19.476], [1.693, 3.836, 20.584], [5.248, 2.848, 24.289], [4.08, 7.279, 14.288], [3.537, 3.086, 16.67], [3.502, 9.393, 24.666], [0.183, 1.215, 19.178], [3.588, 7.99, 20.889], [1.75, 6.626, 22.898], [6.999, 6.952, 24.71], [3.473, 10.503, 21.062], [6.998, 5.511, 23.185], [1.749, 4.098, 22.704], [8.761, 10.926, 19.308], [5.251, 4.094, 22.702], [3.498, 10.76, 23.19], [9.685, 8.597, 18.728], [8.748, 9.345, 22.704], [6.779, 6.422, 19.061], [-0.0, 6.952, 24.713], [5.247, 1.374, 22.901], [6.999, 1.703, 24.711], [0.126, 10.532, 20.988], [0.156, 6.6, 19.448], [5.098, 5.179, 19.178], [8.747, 2.849, 24.286], [3.5, 4.143, 24.66], [1.774, 5.212, 19.079], [1.75, 8.097, 24.29], [1.749, 1.375, 22.9], [-0.002, 1.703, 24.713], [3.5, 6.95, 24.711], [6.939, 2.674, 20.956], [-0.005, 7.962, 20.945], [3.421, 5.24, 21.065], [-0.002, 10.762, 23.189], [3.499, 5.511, 23.185], [8.846, 9.294, 20.576], [6.991, 10.438, 21.057], [5.227, 3.833, 20.641], [3.506, 6.543, 19.458], [6.938, 5.283, 20.95], [1.866, 2.503, 18.977], [7.76, 7.402, 17.439], [5.249, 8.098, 24.286], [1.748, 2.848, 24.288], [-0.002, 9.394, 24.664], [5.351, 9.072, 20.524], [5.222, 10.529, 19.165], [7.923, 3.157, 18.721], [8.748, 1.372, 22.898], [1.792, 9.118, 20.604], [5.247, 9.346, 22.702], [6.944, 1.33, 19.405], [7.234, 8.023, 20.312], [5.249, 6.623, 22.896], [7.035, 1.08, 17.242], [6.996, 9.394, 24.661], [3.503, 5.914, 17.056], [6.998, 4.145, 24.663], [10.024, 1.654, 17.241], [-0.004, 4.145, 24.66], [-0.002, 5.513, 23.186], [8.749, 8.098, 24.29], [8.749, 6.624, 22.899], [3.487, 2.697, 20.897], [8.592, 3.976, 20.469], [2.243, 4.386, 16.799], [2.298, 4.838, 14.893], [5.8, 3.146, 16.846], [5.421, 1.897, 14.947], [8.53, 1.39, 16.129], [6.461, 5.274, 17.09], [5.151, 4.694, 14.941], [9.45, 7.76, 14.28], [7.919, 3.127, 15.837], [4.23, 2.636, 13.806], [7.653, 7.909, 11.955], [9.56, 8.768, 15.937], [2.617, 6.121, 12.328], [4.245, 7.183, 12.355], [10.303, 4.425, 15.365], [5.167, 2.504, 18.939], [10.319, 2.772, 20.415], [1.855, 10.492, 19.045], [5.087, 6.325, 15.818], [8.781, 5.576, 19.11], [1.845, 7.716, 19.109], [5.144, 7.689, 18.921], [8.692, 5.044, 16.73]]}, "notes_on_the_results": {"known_limit": "Where our DFT code holds a lanthanide's 4f shell in the core, it uses pslibrary's PAW files with an added f projector. That projector was set by agreement with VASP, so a repeat in VASP isn't wholly independent. "}, "run_times": ["melt and quench of 2 cells with the learned potential PET-MAD, 64 runs (167 atoms): 2,079 to 9,464 s each on 4 vCPUs (AMD EPYC, Intel Xeon).", "r²SCAN relaxation in our DFT code, 127 runs (167 atoms): 166 to 764 s each on 16 vCPUs (AMD EPYC, Intel Xeon).", "HSE06 single point in our DFT code, 4 runs (167 atoms): 463 to 773 s each on 16 vCPUs (AMD EPYC)."]}